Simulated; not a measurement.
{"what": "The passage of one Nb atom through monolayer 1H-MoS₂ with one Mo vacancy.", "series": ["Metals through monolayer 1H-MoS₂ with one Mo vacancy (the metal changes)", "Nb through openings in monolayer 1H-MoS₂ (the opening changes)", "Nb through sheets with one metal vacancy (the sheet changes)"], "method": "Plane-wave PAW DFT in our DFT code, with a smooth cutoff about 450 eV, Gaussian smearing of 0.01 eV, a dipole correction and a search for lower electronic states at each minimum and top. Structures, and every value that names no other method, are from r²SCAN+rVV10 on Γ alone, at its own lattice constant. The values of HSE06+rVV10, rev-vdW-DF2, RPBE are single points at those structures, and not their own minima or saddles. HSE06's rVV10 has our DFT code's own fitted damping. RPBE has no dispersion. Each value under energies includes the change that r²SCAN+rVV10 gave on a Γ-centred 3×3 k-mesh. The periodic cell is neutral, with one guest, and the sheet free-standing, with no substrate, metal film or field. Energies are static, with no zero-point or thermal terms, and with collinear spin and no spin–orbit coupling.", "search": "The learned potential PET-MAD-S 1.6 proposed the structures: it dropped the atom on up to ten spots of each face (or of one, where they're alike) and put it at 16 random places in the sheet, all within 2.4 Å of the defect's middle. The minima and tops given here were then relaxed in r²SCAN+rVV10, with every atom free and the cell fixed, the tops by a climbing elastic band. The atom was also dropped into the widest channel in r²SCAN+rVV10 itself. The path is the lowest over all those hops, which may be joined through copies by symmetry. Hops that looked far lower than the highest weren't climbed. No path was tried on which the atom stays behind in place of one of the sheet's, so a lower route may exist.", "lab_check": "The barriers are unchecked, as we found no measured one for a metal's passage through a known opening. Against related measurements, mostly on supported sheets or bulk crystals, r²SCAN+rVV10 missed two of our marks. Taking a top under the free atom's energy plus 0.3 eV as passable, it gave 4 of 5 reported outcomes (3 of them inferred with DFT's help), but not the only one that was blocked, Au at bilayer silica. For K on graphene it gave a binding 46% (0.46 eV) stronger, and a height just over 7% lower, than those on graphite, against marks of 25% and 7%. It met our marks on 6 bond lengths in graphene's holes (1.2% off on average; 4 are EXAFS fits of N-doped carbon powders) and on adatoms' sites and magnetism (5 of 6 right, but not Co's site).", "known_errors": "The search can miss a lower path or minimum. A second one, with other random starts and twice the effort, moved 5 of 58 random cases' barriers by over 0.1 eV: one down by 0.4 eV (53%), and four up by 8 to 14%. Another learned potential led DFT to a barrier over 0.1 eV lower in 2 of 27 (by 4 to 5%), and to such a deeper minimum in 1 of 28 (by 7% of its binding). Cells about twice as large moved 10 barriers by 0.05 eV on average (1.5% of their mean, but 45% of the smallest), and their binding energies by up to 7%, though the cases that depend most on the k-mesh weren't among them. In 4 cases VASP, on the same structures, differed by up to 0.02 eV in the barrier (at most 8%) and up to 0.13 eV in the binding energy (29% of that one).", "definitions": "A minimum counts if the guest has pulled none of the sheet's atoms from its place and lies within 3.2 Å of the defect's axis, or else only where no other was found. A landing is the lowest such one that an atom dropped from that side relaxed into, which can lie within the sheet, or at which the proposed paths stopped at over 2.1 Å from the middle on that side, if the way from there has the same top. A barrier is the path's top over that landing, so it leaves out the energy to get away again afterwards. The binding energy is the free atom's and the empty sheet's, less that of the deepest minimum that counts, which needn't lie on the path. A height is over the sheet's middle plane, as that lies about the atom. The solid metal is bcc Nb.", "empty_sheet": {"cell": "Mo26S54", "unstrained_lattice_constant_A": 3.172, "faces_are_alike": true, "widest_straight_channel_radius_to_the_nuclei_A": 1.92, "cell_moment_muB": {"r²SCAN+rVV10": 0.0, "HSE06+rVV10": 0.0, "rev-vdW-DF2": 0.0, "RPBE": 0.0}, "highest_filled_and_lowest_empty_level_from_the_upper_vacuum_eV": {"r²SCAN+rVV10": [-5.96, -5.46], "HSE06+rVV10": [-6.27, -5.38]}, "about": "This is the lowest form that was found from starts near the plain cut. One whose atoms have hopped to other sites could be lower.", "largest_move_as_the_opening_relaxed_A": 0.09}, "free_atom_moment_muB": {"r²SCAN+rVV10": 5.0, "HSE06+rVV10": 5.0, "rev-vdW-DF2": 5.0, "RPBE": 5.0}, "outcome": "From above the atom relaxes as far as it does from below, so no barrier was found on the way in. What holds it back is the depth of its minimum. In r²SCAN+rVV10 the opening holds the atom 12.0 eV more tightly than the perfect sheet does, so getting away costs more than passing.", "energies": {"barrier_from_above_eV": {"r²SCAN+rVV10": 0.0}, "binding_energy_eV": {"r²SCAN+rVV10": 14.7, "HSE06+rVV10": 15.58, "rev-vdW-DF2": 14.74, "RPBE": 13.52}, "deepest_minimum_over_the_solid_metal_eV": {"r²SCAN+rVV10": -7.94}, "deepest_minimum_over_an_adatom_on_the_perfect_sheet_eV": {"r²SCAN+rVV10": -12.04, "HSE06+rVV10": -12.89, "rev-vdW-DF2": -11.77, "RPBE": -11.36}}, "agreement": {"binding_energy": "The 4 functionals span 2.06 eV (14% of r²SCAN+rVV10's value), and agree on the sign."}, "landing_from_above": {"height_A": 0.0, "nearest_neighbours_A": {"S": [2.44, 2.44, 2.45, 2.45, 2.45, 2.45], "Mo": [3.19, 3.19, 3.2, 3.2, 3.21, 3.21]}, "guest_hirshfeld_moment_muB": 0.13, "guest_bader_charge_e": 1.72, "largest_move_of_a_sheet_atom_A": 0.06, "cell_moment_muB": {"r²SCAN+rVV10": 1.0, "HSE06+rVV10": 1.0, "rev-vdW-DF2": 1.0, "RPBE": 1.0}, "highest_filled_and_lowest_empty_level_from_the_upper_vacuum_eV": {"r²SCAN+rVV10": [-6.11, -5.98], "HSE06+rVV10": [-6.38, -6.0]}}, "structures": {"about": "Cartesian positions in Å, from r²SCAN+rVV10, of the guest and of 24 of the sheet's atoms about its way.", "cell": [[14.276, 8.242, 0.0], [-14.276, 8.242, 0.0], [0.0, 0.0, 17.0]], "empty": ["Mo 3.17 -0.05 0.00", "S -3.13 1.81 1.54", "S -3.13 1.81 -1.54", "S 1.66 -0.96 1.57", "S 1.66 -0.96 -1.57", "Mo -1.54 2.77 0.00", "S 0.00 1.92 1.57", "S 0.00 1.92 -1.57", "Mo 1.54 2.77 0.00", "S 3.13 1.81 1.55", "S 3.13 1.81 -1.55", "Mo -1.63 -2.72 0.00", "S 0.00 -3.61 1.55", "S 0.00 -3.61 -1.55", "Mo 1.63 -2.72 0.00", "S 3.20 -3.68 1.55", "S 3.20 -3.68 -1.55", "S -3.20 -3.68 1.55", "S -3.20 -3.68 -1.55", "S -4.79 -0.93 1.55", "S -4.79 -0.93 -1.55", "Mo -3.17 -0.05 0.00", "S -1.66 -0.96 1.57", "S -1.66 -0.96 -1.57"], "landing_from_above": ["Nb -0.01 0.00 0.00", "Mo 3.20 -0.01 0.00", "S -3.17 1.83 1.55", "S -3.17 1.83 -1.55", "S 1.63 -0.94 1.56", "S 1.63 -0.94 -1.56", "Mo -1.59 2.77 0.00", "S 0.00 1.88 1.56", "S 0.00 1.88 -1.56", "Mo 1.59 2.78 0.00", "S 3.17 1.83 1.55", "S 3.17 1.83 -1.55", "Mo -1.61 -2.77 0.00", "S 0.00 -3.66 1.55", "S 0.00 -3.66 -1.55", "Mo 1.61 -2.77 0.00", "S 3.19 -3.68 1.55", "S 3.19 -3.68 -1.55", "S -3.19 -3.68 1.55", "S -3.19 -3.68 -1.55", "S -4.78 -0.92 1.55", "S -4.78 -0.92 -1.55", "Mo -3.20 -0.01 0.00", "S -1.63 -0.94 1.56", "S -1.63 -0.94 -1.56"]}, "run_times": ["relaxation with r²SCAN+rVV10 in our DFT code (3 atoms): 6 s on 8 vCPUs (AMD EPYC).", "starting structures, relaxed by the learned potential PET-MAD-S 1.6 (80 atoms): 63 s on 4 vCPUs (AMD EPYC).", "r²SCAN+rVV10 relaxations in our DFT code, with searches for lower electronic states, 25 runs (80 to 81 atoms): 96 to 829 s each on 16 vCPUs (AMD EPYC).", "a search for resting places and paths, by the learned potential PET-MAD-S 1.6 (81 atoms): 247 s on 8 vCPUs (AMD EPYC).", "single points in our DFT code, with searches for lower electronic states, by r²SCAN+rVV10, rev-vdW-DF2, RPBE, 3 runs (1 to 81 atoms): 61 to 1,452 s each on 16 vCPUs (AMD EPYC).", "HSE06+rVV10 single point in our DFT code, started from r²SCAN+rVV10's, with searches for lower electronic states, 3 runs (1 to 81 atoms): 25 to 58 s each on one H200.", "r²SCAN+rVV10 relaxation of the solid metal in our DFT code (1 atoms): 9 s on 8 vCPUs (AMD EPYC)."]}